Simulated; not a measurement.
{"formula": "ZrCuSn2", "space_group": "P4/nmm", "property": "electric field gradients and quadrupole couplings", "method": {"name": "r²SCAN", "program": "dft", "known_error": "In our tests on 74 crystals, 83 quadrupole couplings of various elements lay typically 10% from the measured ones, and within 25% four times in five, though small ones can be far off."}, "notes": ["The gradients are for atoms at rest. Vzz is the tensor's principal value of largest size. A coupling is the size of eQVzz/h, for the isotope's tabulated quadrupole moment Q (Stone, IAEA, INDC(NDS)-0833, 2021). A site's number counts its element's sites in the structure's order.", "Spin–orbit coupling is left out, which can move the gradients at and beside Sn. In our tests it moved some heavy elements' by next to nothing, and Bi's in Bi₂Se₃ by over half."], "caution": "Some of these results are doubtful; see the notes after them.", "structure": {"origin_choice": 2, "cell": {"a": 4.162, "c": 9.271}, "sites": [["Zr", "2c", 0.25, 0.25, 0.2489], ["Cu", "2a", 0.75, 0.25, 0], ["Sn", "2b", 0.75, 0.25, 0.5], ["Sn", "2c", 0.25, 0.25, 0.8289]], "relaxed_in": "r²SCAN", "starting_structure": "a calculated one from the Materials Cloud three-dimensional crystals database, as copied in the data set Massive Atomic Diversity"}, "values": {"sites": {"Zr": {"Vzz_1e21_V_per_m2": -2.42, "asymmetry": 0.0, "isotope": "91Zr", "quadrupole_coupling_size_MHz": 10.3, "highest_NQR_line_MHz": 3.09}, "Cu": {"Vzz_1e21_V_per_m2": -0.19, "asymmetry": 0.0, "Vzz_axis": "along c", "isotope": "63Cu", "quadrupole_coupling_size_MHz": 0.993, "highest_NQR_line_MHz": 0.497}, "Sn1": {"Vzz_1e21_V_per_m2": -15.0, "asymmetry": 0.0}, "Sn2": {"Vzz_1e21_V_per_m2": 14.5, "asymmetry": 0.0}}}, "ground_state": {"method": "r²SCAN", "program": "dft", "energy_above_hull_meV_per_atom": 0, "magnetic_order": "none"}, "notes_on_the_results": {"notes": ["At Cu, a coarser mesh of k-points changes the gradient by 19%.", "By Löwdin's projections, Cu's d orbitals hold 9.74 electrons, and dxy + dx²−y² − (dxz + dyz)/2 − dz² is +0.02, with z along the axis of Vzz. These counts move charge from anions to cations, so they compare only between sites with like neighbours, and to about 0.03 electron. A positive imbalance makes Vzz more positive, but uneven p orbitals, which aren't counted, often outweigh it.", "At Zr, Sn1 and Sn2, a coarser mesh of k-points may change the gradient by up to a quarter, or by 0.04 × 10²¹ V/m² where it is small."]}, "run_times": {"this_property": ["r²SCAN single point with electric field gradients (8 atoms, 2,352 k-points): 25 s on 16 vCPUs (Intel Xeon).", "r²SCAN single point with electric field gradients (8 atoms, 1,152 k-points): 13 s on 4 vCPUs (AMD EPYC).", "r²SCAN single point (8 atoms, 576 k-points): 18 s on 4 vCPUs (AMD EPYC).", "Together these used 8.7 vCPU-minutes."]}}